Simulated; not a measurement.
{"formula": "SrZr(PO4)2", "space_group": "C2/m", "property": "phonon spectrum", "method": {"name": "harmonic phonons by finite displacements in r²SCAN", "program": "Our DFT code for the forces and phonopy 4.13 for the interpolation, with our own scripts for the force constants and sums", "known_error": "In our tests of r²SCAN, 11 of 136 crystals with a measured structure had an imaginary mode, and in 7 crystals whose lowest mode was at 20i to 73i cm⁻¹, VASP's lay within 9 cm⁻¹ of it."}, "notes": ["The force constants are from frozen waves at 10 distinct wavevectors, on a superlattice that is at least 10 Å across.", "The LO–TO splitting is from Born charges and ε∞ found by perturbation theory in our DFT code with r²SCAN.", "The optical frequencies at Γ are without the shift of the longitudinal modes.", "The zone's boundary is listed only where a wave doubles the cell.", "The dispersion's lines are in the reciprocal axes of the conventional cell, and run from Γ up to the wave that doubles the primitive cell. A point with * is interpolated, which is least sure for the lowest branches, and can make a real mode imaginary. At ζ = 0 the longitudinal modes have their shift for that direction.", "A negative frequency is an imaginary one.", "Wavevectors q are in the reciprocal axes of the conventional cell.", "The remaining notes are on the crystal's structure and ground state.", "The gap in r²SCAN is typically 20 to 30% too narrow, by our tests."], "caution": "Some of these results are doubtful; see the notes after them.", "structure": {"cell": {"a": 8.324, "b": 5.339, "c": 7.554, "beta": 92.3}, "sites": [["Sr", "2a", 0, 0, 0], ["Zr", "2c", 0, 0, 0.5], ["P", "4i", 0.3639, 0, 0.7294], ["O", "4i", 0.2366, 0, 0.5765], ["O", "4i", 0.2974, 0, 0.9116], ["O", "8j", 0.0303, 0.2633, 0.2958]], "relaxed_in": "r²SCAN", "starting_structure": "a calculated one from the Open Quantum Materials Database"}, "values": {"has_imaginary_modes": true, "most_imaginary_frequency_cm-1": -59, "most_imaginary_at": "q = (1/2, 0, −1/2)", "highest_frequency_cm-1": 1208, "optical_frequencies_at_gamma_cm-1": [-38, 91, 101, 123, 132, 137, 184, 189, 190, 208, 243, 254, 260, 350, 368, 398, 414, 428, 460, 523, 541, 571, 573, 629, 649, 936, 950, 955, 975, 1013, 1040, 1124, 1204], "highest_longitudinal_frequency_at_gamma_cm-1": 1207, "frequencies_at_zone_boundary_cm-1": {"q = (1, 0, 1/2)": [-56, 57, 71, 117, 120, 124, 138, 143, 146, 168, 197, 218, 243, 246, 258, 258, 297, 330, 398, 433, 438, 461, 531, 554, 569, 577, 635, 665, 942, 959, 985, 1001, 1008, 1133, 1136, 1167], "q = (0, 0, 1/2)": [-54, 55, 70, 75, 89, 103, 106, 131, 168, 172, 186, 200, 211, 230, 251, 272, 347, 399, 414, 425, 430, 459, 526, 540, 570, 574, 646, 656, 937, 951, 954, 974, 1030, 1039, 1205, 1207], "q = (1/2, 1/2, 0)": [-44, 61, 73, 106, 111, 121, 150, 156, 178, 186, 198, 211, 235, 235, 277, 281, 297, 350, 391, 398, 442, 479, 523, 550, 585, 589, 633, 644, 944, 962, 973, 1010, 1014, 1134, 1146, 1161], "q = (1, 0, 0)": [-35, 29, 75, 90, 98, 129, 131, 161, 173, 173, 182, 219, 231, 246, 261, 266, 301, 328, 416, 416, 434, 461, 533, 554, 565, 581, 650, 653, 941, 960, 988, 1001, 1003, 1134, 1150, 1160], "q = (1/2, 1/2, 1/2)": [54, 64, 75, 97, 131, 135, 141, 157, 159, 191, 199, 201, 234, 236, 275, 276, 299, 349, 390, 398, 450, 475, 523, 549, 576, 595, 638, 642, 945, 962, 982, 1008, 1010, 1110, 1152, 1170]}, "dispersion_cm-1": {"(ζ, 0, 0)": {"ζ = 0": [-38, 0, 0, 0, 97, 101, 123, 133, 137, 184, 190, 190, 208, 254, 260, 318, 350, 378, 414, 418, 428, 460, 541, 548, 571, 573, 630, 649, 936, 955, 975, 987, 1040, 1105, 1152, 1204], "ζ = 1/2": [-33, 47, 61, 90, 105, 107, 124, 129, 148, 184, 193, 207, 231, 235, 266, 288, 318, 351, 406, 431, 431, 460, 536, 552, 567, 578, 633, 659, 939, 957, 979, 996, 1019, 1121, 1149, 1184], "ζ = 1": [-35, 29, 75, 90, 98, 129, 131, 161, 173, 173, 182, 219, 231, 246, 261, 266, 301, 328, 416, 416, 434, 461, 533, 554, 565, 581, 650, 653, 941, 960, 988, 1001, 1003, 1134, 1150, 1160]}, "(0, ζ, 0)": {"ζ = 0": [0, 0, 0, 47, 91, 104, 123, 132, 137, 185, 189, 190, 208, 243, 260, 337, 350, 368, 398, 414, 460, 462, 523, 541, 571, 576, 629, 649, 950, 955, 975, 1013, 1040, 1102, 1124, 1204], "ζ = 1/2": [10, 53, 87, 109, 120, 123, 149, 155, 184, 185, 190, 213, 219, 240, 277, 284, 314, 333, 389, 399, 439, 481, 521, 551, 584, 591, 638, 641, 947, 963, 974, 1003, 1023, 1130, 1138, 1169], "ζ = 3/4*": [-48, 28, 87, 124, 124, 134, 136, 153, 162, 185, 194, 210, 231, 251, 260, 273, 303, 326, 401, 408, 435, 471, 529, 548, 577, 591, 644, 650, 941, 965, 981, 1002, 1011, 1141, 1145, 1153], "ζ = 1": [-35, 29, 75, 90, 98, 129, 131, 161, 173, 173, 182, 219, 231, 246, 261, 266, 301, 328, 416, 416, 434, 461, 533, 554, 565, 581, 650, 653, 941, 960, 988, 1001, 1003, 1134, 1150, 1160]}, "(0, 0, ζ)": {"ζ = 0": [-38, 0, 0, 0, 91, 101, 123, 137, 149, 184, 190, 208, 213, 247, 254, 260, 350, 397, 414, 423, 428, 460, 526, 541, 571, 573, 649, 654, 936, 950, 955, 975, 1030, 1040, 1204, 1207], "ζ = 1/4*": [-46, 33, 44, 58, 86, 100, 119, 134, 155, 185, 194, 196, 211, 241, 249, 268, 348, 398, 414, 424, 429, 459, 526, 541, 570, 573, 647, 655, 937, 950, 954, 975, 1030, 1040, 1205, 1207], "ζ = 1/2": [-54, 55, 70, 75, 89, 103, 106, 131, 168, 172, 186, 200, 211, 230, 251, 272, 347, 399, 414, 425, 430, 459, 526, 540, 570, 574, 646, 656, 937, 951, 954, 974, 1030, 1039, 1205, 1207]}}, "density_of_states": {"bin_width_cm-1": 100, "percent_of_modes": [9, 20, 14, 8, 9, 11, 6, 0, 0, 9, 6, 7, 0], "percent_imaginary": 1.4}, "mean_frequency_cm-1": null, "zero_point_energy_meV_per_atom": null, "vibrational_entropy_J_per_K_mol_atoms": null, "isochoric_heat_capacity_J_per_K_mol_atoms": null}, "ground_state": {"method": "r²SCAN", "program": "our DFT code", "energy_above_hull_meV_per_atom": 10, "magnetic_order": "none"}, "notes_on_the_results": {"notes": ["There are imaginary modes at 7 of the 10 wavevectors that were calculated. The lowest calculated mode is 59i cm⁻¹ at q = (1/2, 0, −1/2). It has 56% of its kinetic energy on Sr and 41% on O, and moves the atoms mostly along b. Sr moves furthest. So the crystal would distort at 0 K, unless zero-point motion prevents it. Heat can make such a structure stable, which harmonic phonons can't show.", "The sums over the modes don't count as values, since they need every mode to be real. With every imaginary mode, which is 1.4% of all, taken as a real one of the same size, the sums over the zone give a mean frequency of 466 cm⁻¹, a zero-point energy of 86.7 meV per atom, and at 298 K an entropy of 19.4 and a heat capacity of 16.7 J/(K·mol of atoms). The lowest gap in the spectrum runs from 481 to 517 cm⁻¹.", "The remaining notes are on the crystal's structure and ground state.", "Another structure of this formula, one from the Materials Project in space group P-1, lies 6 meV per atom below the crystal."]}, "run_times": {"this_property": ["Our DFT code, r²SCAN single point, 101 runs: from 13 s (12 atoms, 64 k-points) to 50 s (24 atoms, 32 k-points) on 4 vCPUs (Intel Xeon), summing to 56 min.", "Our DFT code, r²SCAN single point, 41 runs (48 atoms, 16 k-points): 9 to 37 s each on 16 vCPUs, summing to 11 min.", "Our DFT code, r²SCAN DFPT permittivity and Born charges with their ground state (12 atoms, 48 k-points, further k-points of its own for the field's response): 6 s on 16 vCPUs (AMD EPYC).", "phonopy, phonon spectrum and thermal properties from given force constants (12 atoms): 4 s on 4 vCPUs (AMD EPYC).", "phonopy, phonon density of states from given force constants (12 atoms): 3 s on 4 vCPUs (AMD EPYC).", "phonopy, phonon dispersion from given force constants (12 atoms): 2 s on 4 vCPUs (AMD EPYC).", "Together these used 6.8 vCPU-hours."]}}